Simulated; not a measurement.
{"subject": "Diffusion of one Ni adatom on Mo(110) under 3% of biaxial tension", "series": ["Adatoms on Mo(110) under 3% of biaxial tension, in which the adatom changes", "Ni adatoms on Mo(110), under strain, in which the biaxial strain changes"], "substrate": "The cell has Mo₆₄ and one adatom, in 11.22 × 11.22 Å at 109°, and is 22.2 Å high. It was cut from the bcc crystal (a = 3.143 Å in r²SCAN+rVV10), with close-packed rows along x, and its lowest 32 atoms are held. The clean slab was relaxed in each semilocal method, also from one random shake, which found nothing lower by over 0.02 eV. No other reconstruction was tried, whatever the real face does.", "method": {"r²SCAN+rVV10": "Plane-wave PAW in the DFT code, with a cutoff of 510 eV (the middle of a smooth one), 3 × 3 k-points centred on Γ, Gaussian smearing of 0.15 eV extrapolated to zero, and a dipole correction. Sites and saddles were run without spin, unless a test of each found a lower magnetic state. Each site and saddle is converged to 0.03 eV/Å on DFT's own forces, and each saddle's DFT curvature along its path is negative or nearly zero, unless a doubt says otherwise. Forces had an SCF tolerance of 1e-6 eV an atom, which is looser than the default. Each energy had the default, and the program's search for lower electronic states.", "PBEsol": "Converged in the same way at its own lattice constant (-0.4%), with a cutoff of 420 eV. Its points began at r²SCAN+rVV10's, and it had no search of its own for other sites or paths.", "RPBE": "Converged in the same way at its own lattice constant (+1.0%), with a cutoff of 420 eV. Its points began at r²SCAN+rVV10's, and it had no search of its own for other sites or paths.", "search": "The learned potential PET-OMat-S v1.0.0, corrected to this case's 10 r²SCAN+rVV10 points, proposed the structures. From 6 unlike places it found 1 site and traced 2 paths between sites, and 1 exchange with one surface atom, of which DFT followed the lowest if it came within about 0.6 eV of the hops. Every energy here is DFT's, but which sites a saddle joins, and the stability of each point in other directions, rest on that corrected potential. An exchange that DFT didn't follow can still end far below the adatom's lowest site.", "left_out": "The energies have no zero-point or thermal part, and no spin–orbit coupling. The cell is neutral, and the surface has no defects but those named."}, "known_errors": ["No measurement on a strained, capped, alloyed or partly covered metal was compared. Against 87 measured barriers on flat faces, mostly of metals, r²SCAN+rVV10's median error is 26% (0.08 eV), more often too high than too low, which misses our mark of 20%. Between cases that share an adatom or a substrate and differ by over 0.1 eV, it has the right order in 169 of 186 pairs, with a mean error of 47% of the mean difference. The measurements have errors too, and those of different laboratories sometimes differ severalfold. On the 67 that all three have, the median errors are 25% in r²SCAN+rVV10, 26% in PBEsol and 19% in RPBE.", "Against 26 measured adsorption energies of metal atoms, nearly all on metals, r²SCAN+rVV10's median error is 26% (0.53 eV; always guessing the measured median gives 15%), and it binds too strongly in 21. That misses our mark of 10%.", "A harder search from other starts, begun on another potential, was made for 24 random cases of this sort. It changed none of 31 barriers by over 0.03 eV, and 2 more had a value in only one of the searches. Rearranged structures are only met by chance, and it met one over 0.1 eV below the usual search's lowest in 1 of those cases. In one its lowest site was 1.6 eV (20%) higher.", "In 15 random cases on flat metals, two more layers with a finer k-mesh and more vacuum changed barriers by a mean of 0.01 eV (2% of their mean size) and at most 0.03 eV, and adsorption energies by a mean of 0.04 eV (1% or less of their mean size) and at most 0.14 eV. In 1 case the larger cell gave no barrier. In one more the two cells' lowest sites were unlike structures, 2.8 eV apart.", "In 11 random cases on flat metals, a wider cell changed barriers by a mean of 0.01 eV (3% of their mean size) and at most 0.07 eV, and adsorption energies by a mean of 0.04 eV (1% of their mean size) and at most 0.11 eV. In one more the two cells' lowest sites were unlike structures, 1.1 eV apart."], "meanings": "An adsorption energy is from the clean slab and the free atom, and is negative where the atom binds. A barrier for hopping is the highest saddle on the lowest route that was found from the adatom's lowest site to a copy of it, less that site's energy. A structure counts as rearranged, and not as a site, if an atom of the slab has left its place, or if the adatom lies over 2 Å below where it would touch the slab from above (by covalent radii).", "energies_eV": {"barrier for hopping, in the easiest direction": {"r²SCAN+rVV10": 0.411, "PBEsol": 0.438, "RPBE": 0.371}, "adsorption energy": {"r²SCAN+rVV10": -4.497, "PBEsol": -5.239, "RPBE": -4.109}}, "agreement_between_methods": ["The barrier for hopping spans 0.067 eV among these 3 methods, or 16% of their mean size.", "The adsorption energy spans 1.130 eV among these 3 methods, or 24% of their mean size.", "They agree on the sign of each energy that more than one of them gives."], "rates_per_second": {"about": "At 25, 100, 250 and 400 °C, for crossing one copy of that saddle from the site that its barrier counts from, by transition-state theory with no tunnelling or recrossing. Every method takes r²SCAN+rVV10's prefactors, which treat the adatom alone, on a held slab, as a quantum harmonic oscillator. The prefactors haven't been checked against measurements, and an error of 0.1 eV in a barrier changes a rate 49-fold at 25 °C and 5.6-fold at 400 °C.", "hopping, in the easiest direction": {"prefactor": "1.2e12, 1.2e12, 1.2e12, 1.2e12 (from vibrations of 1.3, 4.1 and 6.1 THz at the site, and 4.1 and 6.6 THz across the saddle)", "r²SCAN+rVV10": "1.4e5, 3.4e6, 1.3e8, 1.0e9", "PBEsol": "4.7e4, 1.5e6, 7.3e7, 6.3e8", "RPBE": "6.4e5, 1.2e7, 3.2e8, 2.0e9", "fastest_over_slowest": "14, 8, 4.4, 3.2"}}, "routes_in_r²SCAN+rVV10": {"barrier for hopping, in the easiest direction": "Routes of this height span the whole plane. On the corrected potential one of them has 1 move, of 2.8 Å, and advances by (-0.9, 2.6) Å."}, "sites_and_saddles_in_r²SCAN+rVV10": {"lowest site": {"place": "a long bridge (the lattice's own site)", "nearest_neighbours_A": "2 Mo at 2.38, 2 Mo at 2.78", "height_over_the_clean_slab's_outermost_atom_A": 1.66, "most_displaced_atom_of_the_slab": "Mo, by 0.10 Å", "adatom's_Bader_charge_e": -0.44, "adatom's_Hirshfeld_moment_muB": 0.0, "change_in_the_work_function_eV": -0.08, "atoms_around_the_adatom_A": "Ni 0.00 0.00 0.00; Mo -0.99 -1.40 -1.65; Mo 0.99 1.40 -1.65; Mo 1.84 -1.30 -1.62; Mo -1.85 1.31 -1.62; Mo 0.00 0.00 -3.72"}, "saddle of the hop": {"energy_over_the_lowest_site_eV": 0.411, "place": "a short bridge", "nearest_neighbours_A": "2 Mo at 2.32", "height_over_the_clean_slab's_outermost_atom_A": 1.75, "most_displaced_atom_of_the_slab": "Mo, by 0.12 Å", "adatom's_Bader_charge_e": -0.39, "adatom's_Hirshfeld_moment_muB": 0.0, "change_in_the_work_function_eV": -0.09, "adatom's_rough_share_of_the_motion_along_the_path": 0.97, "atoms_around_the_adatom_A": "Ni 0.00 0.00 0.00; Mo -0.49 1.43 -1.76; Mo 0.50 -1.44 -1.76; Mo -2.31 -1.29 -1.71; Mo 2.31 1.29 -1.71; Mo -3.26 1.32 -1.73; Mo 3.26 -1.32 -1.73; Mo -1.40 -0.01 -3.81; Mo 1.41 0.01 -3.81"}}, "clean_surface": {"work_function_eV": {"r²SCAN+rVV10": 4.62, "PBEsol": 4.6, "RPBE": 4.31}, "top_layer's_d_band_centre_from_the_Fermi_level_eV": {"r²SCAN+rVV10": {"Mo": -0.19}}}, "free_atom": {"moment_muB": {"r²SCAN+rVV10": 2.0, "PBEsol": 2.0, "RPBE": 2.0}}, "run_times": ["r²SCAN+rVV10 relaxation of a bulk metal in the DFT code (1 atoms): 9 s on 8 vCPUs (AMD EPYC).", "r²SCAN+rVV10 relaxation of a clean slab (64 atoms): 474 s on 16 vCPUs (AMD EPYC).", "search for sites and paths on the learned potential PET-OMat-S v1.0.0 (65 atoms): 139 s on 8 vCPUs (AMD EPYC).", "r²SCAN+rVV10 single points that steer the search in the DFT code, 3 runs (65 atoms): 15 to 27 s each on one H100.", "search for sites and paths on the learned potential PET-OMat-S v1.0.0, corrected to the DFT points so far, 4 runs (65 atoms): 52 to 173 s each on 8 vCPUs (AMD EPYC, Intel Xeon).", "r²SCAN+rVV10 points that settle a minimum, and its search for lower states, in the DFT code (65 atoms): 62 s on one H100.", "r²SCAN+rVV10 points that settle a saddle, and its search for lower states, in the DFT code (65 atoms): 63 s on one H100.", "r²SCAN+rVV10 single point of a clean slab, with the search for lower states, in the DFT code (64 atoms): 1,084 s on 16 vCPUs (Intel Xeon 6975P-C).", "r²SCAN+rVV10 states of a free atom in the DFT code (1 atoms): 150 s on 8 vCPUs (AMD EPYC).", "r²SCAN+rVV10 single points for the adatom's vibrations in the DFT code, 2 runs (65 atoms): 24 to 27 s each on one H100.", "PBEsol relaxation of a bulk metal in the DFT code (1 atoms): 7 s on 8 vCPUs (AMD EPYC).", "PBEsol relaxation of a clean slab, 2 runs (64 atoms): 24 to 215 s each on 16 vCPUs (AMD EPYC).", "PBEsol single point of a clean slab, with the search for lower states, in the DFT code (64 atoms): 201 s on 16 vCPUs (AMD EPYC).", "PBEsol states of a free atom in the DFT code (1 atoms): 58 s on 8 vCPUs (AMD EPYC).", "PBEsol points that settle a minimum, and its search for lower states, in the DFT code (65 atoms): 32 s on one H100.", "PBEsol points that settle a saddle, and its search for lower states, in the DFT code (65 atoms): 34 s on one H100.", "RPBE relaxation of a bulk metal in the DFT code (1 atoms): 7 s on 8 vCPUs (AMD EPYC).", "RPBE relaxation of a clean slab, 2 runs (64 atoms): 21 to 358 s each on 16 vCPUs (AMD EPYC).", "RPBE single point of a clean slab, with the search for lower states, in the DFT code (64 atoms): 297 s on 16 vCPUs (AMD EPYC).", "RPBE states of a free atom in the DFT code (1 atoms): 18 s on 8 vCPUs (AMD EPYC).", "RPBE points that settle a minimum, and its search for lower states, in the DFT code (65 atoms): 28 s on one H100.", "RPBE points that settle a saddle, and its search for lower states, in the DFT code (65 atoms): 43 s on one H100."]}